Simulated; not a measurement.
{"formula": "MgPdPt3", "space_group": "P2_1/m", "property": "plasma frequency and Fermi velocity", "method": {"name": "r²SCAN", "program": "The DFT code and BoltzTraP2 26.3.1", "known_error": "In our tests on 28 metals, its plasma frequencies missed the measured ones by 13% in the median and were mostly too high, most of all in the magnets Fe and FeSn, at 1.7 and 2.6 times the measured."}, "notes": ["BoltzTraP2 interpolated the bands from 7684 irreducible k-points. The sums over the Fermi surface are at 300 K, without spin–orbit coupling. The plasma frequency is Drude's, unscreened. All electrons are taken to have one mean free path λ, which isn't calculated. Correlations that make electrons heavier are left out."], "values": {"plasma_frequency_eV": 2.83, "rms_fermi_velocity_1e5_m_per_s": 2.42, "resistivity_times_mean_free_path_1e-16_ohm_m2": 18.2, "lowest_plasma_frequency_eV": 2.62, "highest_plasma_frequency_eV": 2.96, "resistivity_times_mean_free_path_along_best_axis_1e-16_ohm_m2": 17.2, "resistivity_times_mean_free_path_along_worst_axis_1e-16_ohm_m2": 19.9}, "structure": {"cell": {"a": 6.178, "b": 3.961, "c": 6.244, "beta": 90.65}, "sites": [["Mg", "2e", 0.2464, 0.25, 0.25], ["Pd", "2e", 0.0527, 0.25, 0.8533], ["Pt", "2e", 0.4484, 0.25, 0.6463], ["Pt", "2e", 0.643, 0.25, 0.0546], ["Pt", "2e", 0.8537, 0.25, 0.4494]], "relaxed_in": "r²SCAN", "starting_structure": "a calculated one from the Alexandria database"}, "ground_state": {"method": "r²SCAN", "program": "dft", "energy_above_hull_meV_per_atom": 71, "magnetic_order": "none"}, "notes_on_the_results": {"notes": ["The plasma frequency is 2.96 eV at 19° from c, 2.89 at 19° from the normal to the bc plane and 2.62 along b, with a root mean square of 2.83. On their own k-mesh, these sums have 0.80 states per eV and atom at the Fermi level.", "The resistivity times λ is 17.2 × 10⁻¹⁶ Ω m² at 20° from [101], 17.6 at 20° from [10−1] and 19.9 along b, with a harmonic mean of 18.2."]}, "run_times": {"this_property": ["r²SCAN single point with band energies, 18 runs (10 atoms, 294 k-points): from 12 s (bands at 147 k-points) to 54 s (bands at 961 k-points) on 16 vCPUs, summing to 7.5 min.", "BoltzTraP2, band interpolation and Boltzmann transport, 4 runs (10 atoms, 9 bands): from 4 s (147 irreducible k-points) to 35 s (2,712 irreducible k-points) on 4 vCPUs (Intel Xeon), summing to 52 s.", "BoltzTraP2, band interpolation and Boltzmann transport (10 atoms, 9 bands, 7,684 irreducible k-points): 2.5 min on 32 vCPUs (Intel Xeon).", "Together these used 3.4 vCPU-hours."]}}